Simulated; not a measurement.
{"formula": "Ra2AtBrF2", "space_group": "P4mm", "property": "refractive index and optical absorption", "method": {"name": "r²SCAN with spin–orbit coupling, by independent particles, with the shift that would give HSE06's gap without the coupling, and without excitons, local fields or phonons", "program": "dft", "known_error": "In our tests it missed 15 measured gaps of compounds of Tl, Pb or Bi by 0.4 eV on average, mostly too low, and eight refractive indices were 4% too high."}, "notes": ["Each transition is smeared by 0.1 eV, which limits how well an onset is placed.", "The onsets rest on HSE06's gap, which is too narrow in such halides, and leave out excitons, which lower a real edge and so take back part of that error. In our tests on five, that gap lay from 1.5 eV under the measured edge of absorption to 0.3 above it.", "The remaining notes are on the crystal's structure and ground state.", "Nearly all the compounds of At and Ra from which the hull is built are copies of like elements' compounds, so a missing competing phase is likelier than usual.", "Spin–orbit coupling, left out unless a result names it, is strong in At. In our r²SCAN tests it raised four astatides' formation energies by 0.2 eV per At atom, lowered KAtF₄'s by as much, and narrowed the astatides' gaps by up to 0.9 eV.", "The gap of a halide in r²SCAN+rVV10 is typically 25 to 35% too narrow, by our tests.", "With spin–orbit coupling a gap in r²SCAN+rVV10 is usually too narrow, so it needn't be nearer the real one than the gap without."], "structure": {"cell": {"a": 4.713, "c": 8.145}, "sites": [["Ra", "1a", 0, 0, 0], ["Ra", "1b", 0.5, 0.5, 0.3444], ["At", "1a", 0, 0, 0.5453], ["Br", "1b", 0.5, 0.5, 0.8658], ["F", "2c", 0.5, 0, 0.1792]], "relaxed_in": "r²SCAN+rVV10", "starting_structure": "a guess, made by putting other elements into another crystal's structure, with its cell estimated from like compounds, by learned potentials and a fit to DFT's volumes"}, "values": {"refractive_index_at_long_wavelengths": 1.89, "electronic_permittivity": 3.58, "refractive_index_at_589_nm": 1.94, "refractive_index_at_589_nm_by_polarisation": {"across c": 1.95, "along c": 1.93}, "birefringence_at_long_wavelengths": 0.016, "birefringence_at_589_nm": 0.019, "abbe_number": 26, "onset_of_direct_absorption_at_1_per_μm_eV": 4.1, "onset_above_band_gap_eV": 0.15, "onset_of_direct_absorption_at_10_per_μm_eV": 5.09, "direct_absorption_at_589_nm_per_μm": 0, "efficiency_of_an_ideal_solar_cell_0.5_μm_thick_by_direct_absorption_percent": 0.0}, "ground_state": {"method": "r²SCAN+rVV10", "program": "dft", "energy_above_hull_meV_per_atom": 17, "magnetic_order": "none"}, "notes_on_the_results": {"notes": ["Every transition is moved up by 0.30 eV, which without the coupling would make the least direct gap 4.78 eV, as in HSE06. The coupling narrows r²SCAN's least direct gap by 0.83 eV, to 3.65 eV, which the shift makes 3.95 eV. It narrows r²SCAN's band gap by 0.83 eV, and the same change turns the 4.78 eV in HSE06 into 3.95 eV.", "Some polarisation reaches 1 per μm at 4.03 eV, and at 4.36 eV all of them do, a spread of 0.33 eV. By axis, it is first reached at 4.03 eV across c and 4.36 eV along c.", "Up to 11 eV, the mean ε₂, smoothed by 0.1 eV, has peaks of 4.6 at 6.2 eV, 4.4 at 7.3 eV and 3.5 at 8.9 eV.", "Without the coupling, by the same functional and shift, absorption would reach 1 per μm at 4.83 eV, which is 0.05 eV above its band gap of 4.78 eV; the spread between polarisations would be 0.28 eV; the index at 589 nm would be 1.92; the Abbe number would be 30.2; a film's efficiency would be 0.0%."]}, "run_times": {"this_property": ["r²SCAN single point, 2 runs (6 atoms): 7 s (75 k-points) and 13 s (192 k-points) on 4 vCPUs (Intel Xeon).", "r²SCAN single point with band energies, 2 runs (6 atoms, 75 k-points): 10 s (bands at 3 k-points) and 19 s (bands at 58 k-points) on 4 vCPUs (Intel Xeon).", "HSE06 single point (6 atoms, 32 k-points): 14 s on 16 vCPUs (Intel Xeon).", "r²SCAN+SOC single point with band energies (6 atoms, 75 k-points, with a search for the band edges over many further k-points): 76 s on 16 vCPUs (Intel Xeon).", "r²SCAN+SOC single point with independent-particle optics (6 atoms, 108 k-points, 13,500-point k-mesh for the optics, 86 empty bands): 35 min on 32 vCPUs (Intel Xeon).", "r²SCAN single point with independent-particle optics (6 atoms, 108 k-points, 13,500-point k-mesh for the optics, 43 empty bands): 5.9 min on 16 vCPUs (Intel Xeon).", "r²SCAN single point with independent-particle optics (6 atoms, 100 k-points, 43 empty bands, k·p interpolation between the k-points): 2.2 min on 4 vCPUs (Intel Xeon).", "Together these used 21 vCPU-hours."]}}